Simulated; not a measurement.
{"formula": "Sr7EuIr2O12", "space_group": "R32", "property": "magnetic ground state among collinear orders", "method": {"name": "r²SCAN", "program": "dft", "known_error": "On compounds whose moments are Eu's in our tests, it told rightly whether a magnet has a net moment or is an antiferromagnet in 40 of 65, gave a net moment to 25 of the 51 antiferromagnets, and gave moments to all 6 that have no magnetic order. Its competing phases and elements may have used any of our builds. Put on one zero, their energies agreed within 0.13 meV per atom in nine of ten, but about one magnetic run in fifty ended in another state."}, "notes": ["The moments are spins alone, and a site's is that within a sphere whose radius is about 0.4 of its atom's shortest bond.", "The values with spin–orbit coupling rest on a further run, with no atom moved and the spins started along c. All the others leave it out.", "r²SCAN puts Eu's filled 4f levels too high, which narrows the gap of a compound of divalent Eu or closes it, and its volume can be 5% too small. It also binds trivalent Eu too weakly, by about 0.6 eV for each Eu atom beyond its usual error, in our test against measurement.", "Without a U, r²SCAN can turn an insulating oxide or halide with moments into a metal.", "r²SCAN can choose the wrong magnetic order in a metal."], "caution": "Some of these results are doubtful; see the notes after them.", "values": {"magnetic_order": "ferromagnetic", "kind_of_order_is_decided_in_this_method": true, "net_moment_μB_per_formula_unit": 7.0, "magnetisation_T": 0.25, "site_moments_μB": {"Eu": 6.16, "Ir": 0.15}, "spin_polarisation_at_fermi_level_percent": -98, "whole_band_gap_of_the_insulating_spin_eV": 0.44, "with_spin_orbit": {"sizes_of_spin_moments_μB": {"Eu": 6.14, "Ir": 0.15}, "net_spin_moment_μB_per_formula_unit": 6.97}, "without_it_on_the_same_k_points": {"sizes_of_spin_moments_μB": {"Eu": 6.16, "Ir": 0.15}, "net_spin_moment_μB_per_formula_unit": 7.0}, "list_of_orders": [{"order": "parallel spins", "energy_meV_per_magnetic_atom": 0}, {"order": "spins opposed in 1/6 of the Eu–Eu pairs at 6.86 Å", "energy_meV_per_magnetic_atom": 9.5}, {"order": "spins opposed in 2/3 of the Eu–Eu pairs at 6.86 Å", "energy_meV_per_magnetic_atom": 17.9}, {"order": "spins opposed in 1/3 of the Eu–Eu pairs at 6.86 Å", "energy_meV_per_magnetic_atom": 19.1}, {"order": "spins opposed in all of the Eu–Eu pairs at 6.86 Å", "energy_meV_per_magnetic_atom": 29}]}, "structure": {"cell": {"a": 9.78, "c": 11.674}, "sites": [["Sr", "3a", 0, 0, 0], ["Sr", "9d", 0.3649, 0, 0], ["Sr", "9e", 0.6313, 0, 0.5], ["Eu", "3b", 0, 0, 0.5], ["Ir", "6c", 0, 0, 0.2548], ["O", "18f", 0.0253, 0.183, 0.1521], ["O", "18f", 0.0261, 0.842, 0.6415]], "relaxed_in": "r²SCAN", "starting_structure": "a guess, made by putting other elements into another crystal's structure, and relaxing or resizing it with learned potentials"}, "ground_state": {"method": "r²SCAN", "program": "dft", "energy_above_hull_meV_per_atom": 3}, "notes_on_the_results": {"notes": ["By their coarse meshes of k-points, the list's energies can be several meV off.", "The polarisation is averaged over about 0.1 eV, and is negative since it favours the minority spin.", "Its Eu has a moment of about 6 μB, which marks it as trivalent, or nearly so. The real trivalent ion has no moment in its ground state, since its orbital moment, which is left out here, cancels its spin. r²SCAN also puts its one empty majority-spin 4f level at or just above the Fermi level, which closes any real gap or makes it far too narrow.", "This is the lowest state found from seven collinear starts. The list's distances and energies, per Eu, are from rougher runs with fewer k-points, on the structure relaxed from parallel spins. With the two compared states relaxed and with the full k-points, the best other state of short period (spins opposed in 2/3 of the pairs at 6.86 Å) lies 9.1 meV per Eu higher. An order that turns over less often, as with two layers up and two down, or unevenly, as with one spin in four, lies closer to parallel spins, at +5.5 meV per Eu with the full k-points, but isn't counted as the best other state.", "The ground state's Fermi level lies about 0.5 eV below a gap of about 2.3 eV, with 2 holes between them for every 22 atoms. It is a half-metal, with its gap in the majority spin."]}}